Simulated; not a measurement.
{"material": "amorphous SiO₂/largely crystalline HfO₂ with an oxide layer of 50% Ge and 50% Sr", "family": "dipole layers between amorphous silica and largely crystalline hafnia", "design": {"dopant": "Ge", "codopant": "Sr", "share": 50}, "added_cations_1e14_per_cm2": {"Ge": 3.63, "Sr": 3.63}, "method": "Learned potentials made this structure. NEP89 quenched the two films, and PET-MAD relaxed them, and then, with every mass set to 25 u, melted the middle of the stack at 5000 K, held it at 3200 K for 4.5 ps, cooled it to 1400 K in 9 ps and then to 100 K, and relaxed it. r²SCAN at 500 eV (PAW, Γ point, dipole correction) then relaxed it for up to 12 steps, towards 0.12 eV/Å. Atoms tagged 0 stayed where the potentials put them, and those tagged 2 moved as one body. The undoped stacks' and crystalline oxides' values were calculated beforehand in the DFT code, with the same PAW files. A threshold shift is the vacuum step of a blank, which is the same stack with a layer of HfO₂, less this stack's.", "check_against_measurements": "This method missed its check: for six elements, differences between mean shifts were 0.32 V off, where 0.25 was allowed and predicting no change gives 0.44. That supports a large change's direction, and not its size. The other quantities are unchecked. No measured shift was compared for Ge. Measured with Sr alone, in other stacks: the most negative of five caps of unknown dose (Kirsch et al., Applied Physics Letters, 2008), whose shifts were 0.25 to 0.6 V in size (Sivasubramani et al., VLSI Symposium 2007).", "limits": "There is no silicon channel, gate metal or fixed charge, and the layer was put at the interface by hand. The potentials have no explicit long-range electrostatics. PET-MAD's energies favour large dipoles more than r²SCAN's do, so it probably exaggerates differences between layers. The slab's free faces can set its gap. The melt's height is fixed by an assumed volume for each oxide, which the added thickness mostly repeats.", "note": "This is one small glass. Its step scatters from glass to glass by 0.6 to 1.2 V, depending on the layer, so only the mean of many is a prediction. A state's shares are as the DFT code divides it among the atoms, and another division would give other shares.", "zero_of_the_shifts": "The blank only adds HfO₂ to HfO₂, which should shift nothing, yet its vacuum step lies 0.26 ± 0.05 V from that of the stack with no layer, for an unknown cause. So the zero of these shifts is unsure by about that much, and those from the blank were mostly more negative than the measured ones.", "threshold_shift_of_all_cells_V": {"mean": -0.64, "standard_error": 0.074, "cells": 128, "mean_from_the_stack_with_no_layer": -0.375}, "r2SCAN": {"vacuum_step_hafnia_less_silica_eV": -0.025, "slab_gap_eV": 4.025, "highest_filled_state_shares": {"O": 0.95, "Si": 0.0, "Hf": 0.05, "Sr": 0.0, "Ge": 0.0}, "lowest_empty_state_shares": {"O": 0.7, "Si": 0.19, "Hf": 0.02, "Sr": 0.06, "Ge": 0.04}, "threshold_shift_V": -0.771, "largest_force_left_eV_per_angstrom": 0.052, "dopants": {"Ge": {"effective_coordination_number": 4.21, "oxygen_bond_angstrom": 1.777, "share_of_its_oxygens_on_Si": 0.06, "share_of_its_oxygens_on_Hf": 0.75}, "Sr": {"effective_coordination_number": 5.25, "oxygen_bond_angstrom": 2.589, "share_of_its_oxygens_on_Si": 0.14, "share_of_its_oxygens_on_Hf": 0.76}}, "Si_O_Si_bridges": 46, "oxygens_on_one_Si": 4, "O_O_bonds": 0}, "structure_from_the_learned_potentials": {"cell_angstrom": [10.5, 10.5, 29.0], "elements": "O Si O O Si O O O Si O O O Si Si O O Si O O Si Si Si O O O O O O O Si Si O O Si O Si Si O Si O O O O O O O Si O O Si O Si O Si O Si O O O Si O O O Si O O Si Si O O O O O O Hf O O Hf O Hf O Hf O O Hf O O O O O O Hf O O Hf Hf O O Hf O Hf O O O O O O Hf Hf Hf O Hf O Hf Hf O Hf O O O O Hf O O O Hf Hf O O Hf O O O Hf O O Hf O O O Hf O O O Sr O O O O O Sr O O Sr Ge Ge O Ge O Ge Sr O O O", "tags": "11101001111001111000000001101101110011010000100011111010011010010000101122212222121121212211212111112211211111222112112211221221122212111222122111111111111111111111", "positions_angstrom": [[10.375, 8.472, 12.356], [9.608, 9.831, 11.941], [5.946, 6.122, 9.064], [5.727, 4.44, 7.283], [2.783, 9.019, 13.614], [9.86, 3.636, 5.884], [4.069, 10.345, 7.622], [7.493, 7.823, 10.28], [0.859, 1.828, 11.759], [6.821, 3.848, 9.642], [6.534, 1.287, 14.028], [3.89, 1.062, 5.28], [5.192, 7.603, 6.068], [6.122, 1.041, 10.758], [0.843, 4.808, 9.966], [3.167, 5.88, 9.221], [1.555, 6.119, 9.279], [2.062, 2.992, 5.632], [9.553, 6.292, 6.042], [6.739, 4.906, 8.441], [4.602, 10.347, 6.077], [10.162, 10.208, 6.51], [0.714, 2.523, 7.82], [4.682, 3.587, 5.196], [3.867, 2.398, 7.538], [8.266, 10.025, 12.764], [2.433, 1.867, 12.162], [0.279, 1.008, 5.712], [8.925, 2.317, 9.082], [8.491, 8.671, 9.344], [3.622, 2.554, 5.919], [1.27, 7.335, 10.342], [4.915, 1.521, 11.752], [6.077, 8.333, 10.94], [6.201, 0.14, 6.244], [4.479, 6.776, 8.911], [0.953, 7.355, 11.957], [0.689, 1.641, 10.182], [4.22, 1.172, 8.564], [3.274, 0.837, 9.871], [7.399, 4.626, 5.308], [4.439, 8.884, 5.37], [8.222, 4.952, 7.755], [5.248, 6.187, 5.273], [5.691, 1.396, 9.216], [1.017, 6.368, 7.749], [5.783, 4.693, 5.691], [9.318, 7.638, 8.377], [5.194, 7.603, 18.237], [10.476, 4.595, 11.335], [3.205, 9.906, 12.238], [3.486, 0.796, 11.498], [0.036, 0.609, 12.365], [8.778, 4.847, 6.208], [6.165, 9.955, 10.887], [7.301, 9.563, 6.747], [8.658, 9.953, 5.968], [0.494, 3.338, 12.244], [0.275, 5.883, 12.27], [10.303, 7.266, 7.133], [7.462, 1.868, 11.155], [10.142, 0.188, 8.064], [4.367, 7.405, 7.438], [8.074, 3.056, 10.232], [7.586, 9.566, 8.35], [0.325, 8.695, 6.479], [10.347, 1.604, 8.831], [0.586, 2.57, 6.204], [8.955, 4.18, 11.013], [6.732, 8.081, 6.345], [9.331, 9.67, 10.341], [4.723, 7.91, 10.09], [8.769, 9.44, 21.79], [5.27, 6.717, 21.989], [1.771, 8.191, 23.375], [7.006, 8.008, 19.836], [3.512, 1.795, 23.799], [0.017, 0.354, 22.269], [5.263, 4.187, 21.793], [0.017, 5.603, 22.276], [7.219, 9.154, 15.054], [5.272, 8.19, 23.38], [0.023, 5.274, 20.109], [1.682, 9.622, 14.562], [7.018, 0.353, 22.276], [3.41, 0.017, 20.073], [7.016, 1.792, 23.804], [9.117, 2.165, 18.226], [0.02, 9.486, 23.742], [1.768, 6.716, 21.987], [9.093, 0.913, 15.268], [8.81, 3.814, 19.672], [1.767, 1.467, 21.983], [7.094, 0.057, 20.193], [8.764, 2.939, 23.38], [10.481, 6.545, 18.488], [8.797, 7.59, 18.084], [5.377, 5.014, 18.01], [5.197, 9.151, 19.705], [3.413, 6.0, 16.394], [1.764, 2.939, 23.376], [7.023, 9.486, 23.752], [0.007, 8.053, 19.922], [4.532, 3.218, 15.115], [3.52, 7.047, 23.799], [1.466, 4.154, 15.198], [7.047, 5.31, 20.073], [5.317, 3.934, 19.718], [8.733, 9.075, 19.681], [5.381, 5.102, 15.862], [0.016, 1.792, 23.8], [3.518, 5.604, 22.274], [8.769, 6.717, 21.988], [1.758, 9.233, 19.663], [1.842, 3.779, 19.655], [8.767, 1.47, 21.987], [7.163, 0.984, 18.356], [1.782, 7.735, 18.172], [3.522, 9.489, 23.75], [0.021, 7.044, 23.803], [8.61, 10.165, 18.029], [7.024, 6.585, 18.323], [5.275, 9.437, 21.794], [5.268, 1.466, 21.99], [6.112, 1.848, 16.856], [8.771, 8.19, 23.377], [7.017, 5.602, 22.277], [6.58, 6.665, 16.174], [0.089, 2.74, 20.143], [3.517, 0.353, 22.273], [7.008, 4.235, 23.754], [1.774, 9.438, 21.789], [5.44, 10.382, 18.215], [5.264, 2.941, 23.378], [3.533, 5.315, 20.108], [10.438, 0.13, 20.143], [3.48, 6.623, 18.532], [8.758, 4.189, 21.796], [7.022, 7.043, 23.804], [1.764, 4.188, 21.793], [5.848, 7.787, 14.395], [0.01, 4.235, 23.75], [3.513, 4.238, 23.751], [3.676, 2.858, 19.41], [3.48, 1.204, 17.598], [1.166, 10.472, 18.031], [7.087, 3.927, 15.383], [4.169, 8.747, 14.415], [4.971, 5.908, 14.141], [6.103, 7.838, 12.453], [3.109, 4.201, 13.426], [3.454, 8.031, 19.994], [8.85, 5.014, 18.08], [9.524, 3.369, 16.01], [7.84, 0.13, 14.374], [1.733, 5.45, 16.282], [0.315, 6.462, 16.364], [0.182, 1.382, 18.814], [2.264, 7.565, 12.882], [6.126, 2.45, 15.241], [10.398, 9.33, 16.134], [1.368, 2.522, 18.054], [1.739, 5.141, 18.119], [6.948, 2.752, 19.514]]}, "structure_after_r2SCAN": {"cell_angstrom": [10.5, 10.5, 29.0], "elements": "O Si O O Si O O O Si O O O Si Si O O Si O O Si Si Si O O O O O O O Si Si O O Si O Si Si O Si O O O O O O O Si O O Si O Si O Si O Si O O O Si O O O Si O O Si Si O O O O O O Hf O O Hf O Hf O Hf O O Hf O O O O O O Hf O O Hf Hf O O Hf O Hf O O O O O O Hf Hf Hf O Hf O Hf Hf O Hf O O O O Hf O O O Hf Hf O O Hf O O O Hf O O Hf O O O Hf O O O Sr O O O O O Sr O O Sr Ge Ge O Ge O Ge Sr O O O", "tags": "11101001111001111000000001101101110011010000100011111010011010010000101122212222121121212211212111112211211111222112112211221221122212111222122111111111111111111111", "positions_angstrom": [[10.409, 8.399, 12.352], [9.58, 9.716, 11.92], [5.947, 6.122, 9.058], [5.727, 4.44, 7.283], [2.804, 8.853, 13.613], [9.86, 3.636, 5.884], [4.069, 10.345, 7.622], [7.466, 7.815, 10.268], [0.807, 1.709, 11.743], [6.81, 3.833, 9.626], [6.291, 0.71, 13.936], [3.89, 1.062, 5.28], [5.192, 7.603, 6.068], [6.083, 1.004, 10.782], [0.834, 4.757, 9.917], [3.174, 5.852, 9.194], [1.561, 6.077, 9.261], [2.062, 2.992, 5.632], [9.553, 6.292, 6.042], [6.739, 4.906, 8.441], [4.602, 10.347, 6.077], [10.162, 10.208, 6.51], [0.714, 2.523, 7.82], [4.682, 3.587, 5.196], [3.867, 2.398, 7.538], [8.185, 9.757, 12.654], [2.362, 1.68, 12.175], [0.279, 1.008, 5.712], [8.926, 2.305, 9.102], [8.475, 8.65, 9.339], [3.622, 2.554, 5.919], [1.26, 7.284, 10.317], [4.859, 1.49, 11.747], [6.041, 8.289, 10.943], [6.201, 0.14, 6.244], [4.479, 6.776, 8.911], [0.963, 7.272, 11.93], [0.696, 1.524, 10.163], [4.22, 1.172, 8.564], [3.279, 0.781, 9.866], [7.399, 4.626, 5.308], [4.439, 8.884, 5.37], [8.222, 4.952, 7.755], [5.248, 6.187, 5.273], [5.685, 1.379, 9.227], [1.017, 6.368, 7.749], [5.783, 4.693, 5.691], [9.318, 7.638, 8.377], [4.906, 6.99, 18.045], [10.469, 4.528, 11.288], [3.256, 9.781, 12.259], [3.47, 0.678, 11.503], [-0.097, 0.558, 12.365], [8.778, 4.847, 6.208], [6.113, 9.917, 10.911], [7.301, 9.563, 6.747], [8.658, 9.953, 5.968], [0.503, 3.253, 12.145], [0.273, 5.806, 12.228], [10.303, 7.266, 7.133], [7.424, 1.842, 11.164], [10.142, 0.188, 8.064], [4.367, 7.405, 7.438], [8.04, 3.026, 10.242], [7.586, 9.566, 8.35], [0.325, 8.695, 6.479], [10.347, 1.604, 8.831], [0.586, 2.57, 6.204], [8.931, 4.151, 11.011], [6.732, 8.081, 6.345], [9.373, 9.6, 10.312], [4.694, 7.922, 10.055], [8.468, 8.794, 21.587], [4.968, 6.071, 21.786], [1.469, 7.546, 23.172], [6.713, 7.389, 19.663], [3.21, 1.15, 23.596], [-0.285, -0.291, 22.066], [4.961, 3.542, 21.589], [-0.285, 4.958, 22.073], [7.241, 8.601, 14.914], [4.97, 7.545, 23.176], [-0.253, 4.641, 19.898], [1.696, 9.44, 14.566], [6.716, -0.293, 22.073], [3.118, -0.61, 19.86], [6.714, 1.147, 23.601], [8.797, 1.552, 18.069], [-0.282, 8.841, 23.539], [1.466, 6.071, 21.784], [8.908, 0.451, 15.191], [8.502, 3.183, 19.487], [1.465, 0.822, 21.78], [6.788, -0.567, 19.978], [8.462, 2.294, 23.177], [10.192, 5.946, 18.306], [8.513, 6.983, 17.925], [5.099, 4.421, 17.795], [4.904, 8.533, 19.498], [3.14, 5.417, 16.14], [1.462, 2.293, 23.173], [6.721, 8.841, 23.549], [-0.27, 7.434, 19.728], [4.308, 2.77, 14.885], [3.218, 6.401, 23.596], [1.176, 3.627, 14.974], [6.746, 4.674, 19.882], [5.004, 3.315, 19.507], [8.444, 8.471, 19.478], [5.181, 4.606, 15.686], [-0.285, 1.146, 23.597], [3.216, 4.958, 22.071], [8.467, 6.072, 21.785], [1.474, 8.617, 19.471], [1.536, 3.165, 19.446], [8.465, 0.824, 21.784], [6.85, 0.376, 18.161], [1.509, 7.15, 17.957], [3.22, 8.844, 23.547], [-0.281, 6.399, 23.6], [8.304, 9.562, 17.823], [6.754, 5.979, 18.181], [4.973, 8.792, 21.591], [4.966, 0.82, 21.787], [5.772, 1.292, 16.682], [8.469, 7.545, 23.174], [6.715, 4.957, 22.074], [6.387, 6.149, 16.032], [-0.199, 2.11, 19.969], [3.215, -0.292, 22.07], [6.706, 3.59, 23.55], [1.472, 8.792, 21.586], [5.146, 9.751, 17.991], [4.962, 2.295, 23.175], [3.235, 4.687, 19.896], [10.124, -0.496, 19.942], [3.192, 6.021, 18.336], [8.457, 3.544, 21.592], [6.72, 6.397, 23.601], [1.463, 3.542, 21.59], [5.737, 7.354, 14.326], [-0.292, 3.589, 23.546], [3.211, 3.592, 23.547], [3.371, 2.245, 19.159], [3.16, 0.564, 17.352], [0.876, 9.883, 17.858], [6.852, 3.382, 15.226], [4.156, 8.474, 14.426], [4.835, 5.525, 13.972], [5.991, 7.636, 12.384], [2.935, 3.956, 13.33], [3.162, 7.396, 19.802], [8.56, 4.405, 17.905], [9.3, 2.82, 15.901], [7.675, -0.337, 14.297], [1.444, 4.891, 16.091], [0.025, 5.907, 16.172], [-0.126, 0.782, 18.632], [2.282, 7.44, 12.829], [5.851, 1.934, 15.088], [10.216, 8.802, 15.959], [1.024, 1.944, 17.833], [1.464, 4.551, 17.904], [6.63, 2.133, 19.32]]}, "run_times": ["melt and quench of 2 cells with the learned potential PET-MAD, 64 runs (164 atoms): 3,518 to 6,139 s each on 4 vCPUs (AMD EPYC).", "r²SCAN relaxation, 128 runs (164 atoms): 112 to 991 s each on 16 vCPUs (AMD EPYC, Intel Xeon).", "HSE06 single point, 4 runs (164 atoms): 433 to 729 s each on 16 vCPUs (AMD EPYC, Intel Xeon)."]}